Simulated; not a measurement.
{"formula": "Tl3Zn2PdF9", "space_group": "P-3m1", "property": "band gap", "method": {"name": "HSE06, without phonons or spin–orbit coupling", "program": "dft", "known_error": "In our one test on a magnet of a 4d or 5d metal HSE06's gap was about 2 eV wider than the measured one, and in 44 magnetic insulators of 3d metals it missed by 0.7 eV on average."}, "notes": ["Whether the gap is direct is judged in the zone of the magnetic cell, which is twice as large as the crystal's primitive cell and folds its bands.", "Excitations within a partly filled d shell can absorb light far below this gap.", "Spin–orbit coupling, which is left out, may change this gap.", "The remaining notes are on the crystal's structure and ground state.", "r²SCAN can choose the wrong magnetic order, or give one to a crystal that really has none."], "caution": "The crystal's structure or ground state is in some doubt; see the notes after the results.", "values": {"band_gap_eV": 3.49, "gap_type": "direct", "least_direct_gap_eV": 3.49, "band_gap_with_spin_orbit_eV": null}, "structure": {"cell": {"a": 5.908, "c": 7.256}, "sites": [["Tl", "1a", 0, 0, 0], ["Tl", "2d", "1/3", "2/3", 0.337], ["Zn", "2d", "1/3", "2/3", 0.8432], ["Pd", "1b", 0, 0, 0.5], ["F", "3e", 0.5, 0, 0], ["F", "6i", 0.1731, 0.8269, 0.6769]], "relaxed_in": "r²SCAN", "starting_structure": "a calculated one from the Alexandria database"}, "ground_state": {"method": "r²SCAN", "program": "dft", "energy_above_hull_meV_per_atom": 6, "band_gap_eV": 1.89, "band_gap_with_spin_orbit_eV": 1.86, "magnetic_order": "antiferromagnetic"}, "notes_on_the_results": {"notes": ["HSE06 with spin–orbit coupling isn't set up here for magnets. The change that the coupling makes in r²SCAN would leave a gap of 3.46 eV, but what it does to this partly filled shell there needn't hold in HSE06.", "The remaining notes are on the crystal's structure and ground state.", "A non-collinear magnetic order, of which none was calculated, is likely to be lower."]}, "run_times": {"this_property": ["HSE06 single point with band energies (30 atoms, 24 k-points, bands at 5 k-points, spin-polarised): 2.9 min on 16 vCPUs (Intel Xeon)."]}}